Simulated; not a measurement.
{"formula": "NpI3", "space_group": "Cmcm", "property": "a calculation that gave no result", "of": {"calculation": "the dielectric response"}, "method": {"name": "the dielectric response, for the crystal as relaxed in r²SCAN+rVV10", "program": "dft"}, "notes": ["Perturbation theory here doesn't take r²SCAN+rVV10 with spin. So this calculation moves atoms for the vibrations and the Born charges, and takes the electronic permittivity from HSE06, or failing that from PBEsol. It also repeats the whole in PBEsol, for comparison.", "The remaining notes are on the crystal's structure and ground state.", "A partly filled 5f shell has several states in r²SCAN, and a calculation can end in one that is up to 0.1 eV per atom above the lowest, with another gap and another ranking of the magnetic orders.", "The ground state's moments on neptunium are the spins alone, without the orbital moments that spin–orbit coupling brings. The real moments on neptunium, and their order, may be quite different, or they may vanish.", "r²SCAN puts the filled 5f levels of neptunium too high and the empty ones too low, so the real gap may be much wider than r²SCAN's, as it was by 1.5 to 2 eV in our tests of three dioxides.", "With spin–orbit coupling a gap in r²SCAN+rVV10 is usually too narrow, so it needn't be nearer the real one than the gap without.", "r²SCAN+rVV10 can choose the wrong magnetic order, or give one to a crystal that really has none."], "caution": "The crystal's structure or ground state is in some doubt; see the notes after the results.", "structure": {"cell": {"a": 4.316, "b": 14.059, "c": 9.961}, "sites": [["Np", "4c", 0, 0.2406, 0.25], ["I", "4c", 0, 0.5789, 0.25], ["I", "8f", 0, 0.146, 0.5659]], "relaxed_in": "r²SCAN+rVV10", "starting_structure": "a calculated one from the Materials Project"}, "ground_state": {"method": "r²SCAN+rVV10", "program": "dft", "energy_above_hull_meV_per_atom": 0, "magnetic_order": "antiferromagnetic"}, "notes_on_the_results": {"notes": ["The electrons did not reach self-consistency.", "The remaining notes are on the crystal's structure and ground state.", "In its magnetic order, a distortion strains the crystal by up to 0.2% and shifts atoms by up to 0.01 Å, which is averaged out in the structure that is given.", "The ground state's band edges weren't searched for again with spin–orbit coupling, so its gap with that may be too wide."]}, "run_times": {"this_calculation": ["r²SCAN+rVV10 single point with Berry-phase polarisation, 3 runs (16 atoms, 98 k-points, spin-polarised): 4.8 to 12 min each on 16 vCPUs (AMD EPYC), summing to 29 min.", "r²SCAN+rVV10 single point with Berry-phase polarisation, with its SCF unconverged, 2 runs (16 atoms, 98 k-points, spin-polarised): 8.4 to 21 min each on 16 vCPUs (AMD EPYC).", "Together these used 16 vCPU-hours."]}}